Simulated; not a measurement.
{"formula": "Sr2YPtO6", "space_group": "Fm-3m", "property": "magnetic ordering temperature, exchange couplings and magnons", "method": {"name": "r²SCAN linear response, with a classical Monte Carlo", "program": "The DFT code and UppASD 6.0.2"}, "notes": ["These values belong to the calculated collinear order, which may well not be the real one, and another order would have others.", "The spins are turned slightly, with all the electrons free to relax, and the energy is mapped on E = −Σ J e·e over pairs of unit vectors, so a positive J favours parallel spins.", "The Curie–Weiss temperature is much rougher than an ordering temperature, and can have the wrong sign where couplings compete.", "A coupling's neighbours are the number of such pairs that an atom of its first site has, on average.", "The values leave out spin–orbit coupling.", "The remaining notes are on the crystal's structure and ground state.", "Without a U, r²SCAN can turn an insulating oxide or halide with moments into a metal.", "The magnetic orders were compared without spin–orbit coupling, which is strong on Pt, and can change which is lowest.", "r²SCAN can give a metal moments that are too large, or that the real one lacks, and can choose the wrong order."], "caution": "Some of these results are doubtful; see the notes after them.", "values": {"curie_temperature_K": 100, "mean_field_temperature_K": 170, "curie_weiss_temperature_K": 170, "model_keeps_the_order": true, "magnon_bandwidth_meV": 142, "mean_spins_with_what_they_induce_μB": {"Pt": 0.95}, "chief_couplings": [{"pair": "Pt–Pt", "distance_Å": 5.83, "neighbours": 12, "J_meV": 5.22}, {"pair": "Pt–Pt", "distance_Å": 8.24, "neighbours": 6, "J_meV": -0.83}, {"pair": "Pt–Pt", "distance_Å": 10.09, "neighbours": 24, "J_meV": -0.33}, {"pair": "Pt–Pt", "distance_Å": 11.65, "neighbours": 12, "J_meV": -0.21}, {"pair": "Pt–Pt", "distance_Å": 13.03, "neighbours": 24, "J_meV": -0.28}]}, "structure": {"cell": {"a": 8.238}, "sites": [["Sr", "8c", 0.25, 0.25, 0.25], ["Y", "4a", 0, 0, 0], ["Pt", "4b", 0.5, 0.5, 0.5], ["O", "24e", 0.263, 0, 0]], "relaxed_in": "r²SCAN", "starting_structure": "a calculated one from the Alexandria database"}, "ground_state": {"method": "r²SCAN", "program": "dft", "energy_above_hull_meV_per_atom": 33, "magnetic_order": "ferromagnetic"}, "notes_on_the_results": {"notes": ["An oxide or a halide without a gap is often a false metal, whose couplings can be far from the real crystal's.", "In this calculation it is a metal.", "All of one atom's couplings add up to: Pt +44.1 meV. The model fades them out between 12 and 24 Å, and each sum is of the faded ones, though the chief couplings are given whole.", "In the model this order is stable against every small turn, so no spiral, canting or other order lies lower.", "Moments this small change their size as they turn, which the model leaves out, so the temperatures may be wrong by a factor of two or more. Couplings that oppose this order cancel 33% of those that favour it. The Monte Carlo's figure is sensitive to errors in that share.", "The magnons are from linear spin-wave theory without anisotropy, and the stiffness D of ħω = Dq² is 135 meV Å². That is an exchange stiffness A of 0.37 pJ/m. But the long waves depend too much on distant couplings for that to be given as a value. The higher magnons would be broadened by the electrons' spin flips. The model holds these small moments at a fixed size, so its magnons may be far off.", "The response is on a k-mesh of 729 points, with a smearing of 0.1 eV.", "A metal's distant couplings converge slowly. In our test on 142 metals of up to 16 atoms, by the force theorem, a k-mesh 1.5 times as fine, with the couplings faded out by 36 Å, changed the mean-field temperature by a median 1%. It changed those stiffnesses and magnon speeds that we would give as values by a median 3%, and one in ten by over 14%, and it reversed the order's stability against small turns in 9 of the metals.", "The remaining notes are on the crystal's structure and ground state.", "The crystal lies 33 meV per atom above another structure of this formula, one from Alexandria in space group P2_1/c.", "The Pt ions lie on a symmetry axis and, by a rough count from the net moment, may have their d level partly filled. Uniform strains that split it led to no clearly lower state, but no run started from a Jahn–Teller distortion that alternates from ion to ion. So r²SCAN could have missed a gap that needs such a distortion, or an order of the orbitals or charges.", "Spin–orbit coupling takes the ground state's largest spin moment from 0.35 to 0.06 μB."]}, "run_times": {"this_property": ["r²SCAN single point with exchange couplings (10 atoms, 9×9×9 k-mesh, spin-polarised): 5.0 min on 4 vCPUs (Intel Xeon).", "UppASD, classical Heisenberg Monte Carlo temperature scan with the model's ground state and spin waves (1 spin and 190 couplings per cell, supercells of some thousands of spins): 4.4 min on 2 vCPUs (AMD EPYC).", "Together these used 29 vCPU-minutes."]}}